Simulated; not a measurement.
{"material": "W2CoB2", "structure_type": "space group Immm", "space_group": "Immm (71)", "method": "Plane-wave PAW DFT, on a perfect, fully ordered crystal. r²SCAN, PBEsol and RPBE each relaxed it at 0 K within its space group, and searched its primitive cell for a lower electronic or magnetic state. Each keeps its own lattice. The main method is r²SCAN, whose lattice and moments any further method takes, with no such search. Spin–orbit coupling is left out unless it's named. Each film or square line is a flawless single crystal at 295 K, with the bulk's bands, and with walls that are assumed to scatter every electron diffusely. Grain boundaries, liners, surface states and confinement are left out, so the narrowest widths only show that model's limit. It's solved in the relaxation-time approximation, in which each state takes the transport time of the nearest patch of the Fermi surface in the bulk's full Boltzmann solution for scattering by phonons. A mean is over 192 evenly spread orientations, as for long grains in series.", "lab_check": "This model passed its lab check on elemental metals' films. With diffuse faces the main method differed from 16 measured rises in resistivity of thin single-crystal films, of 6 elemental metals and nearly all from one laboratory, by 39% on average (12 too low), where our limit for passing is 50%, and gave about half of the one magnet's. It differed from 12 less certain values by a factor of 1.5 on average. An earlier study of this model missed a stricter limit on more films. Lines are unchecked. No compound has a firm check.", "conventional_cell_by_method": {"r²SCAN": {"a_A": 3.1673, "b_A": 4.5396, "c_A": 7.0655}, "PBEsol": {"a_A": 3.1613, "b_A": 4.5263, "c_A": 7.0481}, "RPBE": {"a_A": 3.1991, "b_A": 4.5897, "c_A": 7.1399}}, "primitive_cell_in_r²SCAN": {"vectors_A": [[-1.5836, 2.2698, 3.5327], [1.5836, -2.2698, 3.5327], [1.5836, 2.2698, -3.5327]], "fractional_sites": [["W", 0.2988, 0.2988, 0.0], ["W", 0.7012, 0.7012, 0.0], ["Co", 0.0, 0.5, 0.5], ["B", 0.2931, 0.0, 0.2931], ["B", 0.7069, 0.0, 0.7069]]}, "largest_difference_from_a_fuller_solution_on_the_Cartesian_axes_at_5_to_20_nm_percent": {"r²SCAN": 0.7, "PBEsol": 0.7, "RPBE": 0.7, "r²SCAN with spin–orbit coupling": 0.9}, "widths_nm": [2, 3, 4, 5, 7, 10, 15, 20, 30, 50], "mean_resistivity_uohm_cm": {"r²SCAN": {"bulk": 18.8, "film": [44.8, 36.7, 32.5, 29.8, 26.6, 24.2, 22.3, 21.4, 20.5, 19.8], "line": [74.1, 55.8, 46.5, 40.9, 34.4, 29.5, 25.7, 23.9, 22.1, 20.7]}, "PBEsol": {"bulk": 17.9, "film": [43.8, 35.8, 31.5, 28.9, 25.7, 23.3, 21.4, 20.4, 19.5, 18.8], "line": [73.3, 54.9, 45.6, 40.0, 33.5, 28.6, 24.8, 23.0, 21.2, 19.8]}, "RPBE": {"bulk": 20.1, "film": [47.3, 38.9, 34.4, 31.6, 28.3, 25.7, 23.7, 22.7, 21.8, 21.1], "line": [78.1, 58.8, 49.1, 43.2, 36.3, 31.2, 27.3, 25.4, 23.5, 22.1]}, "r²SCAN with spin–orbit coupling": {"bulk": 21.3, "film": [48.5, 40.1, 35.6, 32.8, 29.5, 26.9, 24.9, 24.0, 23.0, 22.3], "line": [78.8, 59.7, 50.1, 44.2, 37.4, 32.4, 28.5, 26.6, 24.7, 23.3]}}, "least_and_most_of_the_orientations_tried_in_r²SCAN_uohm_cm": {"film": {"5 nm": [18.8, 42.9], "10 nm": [16.2, 33.7], "20 nm": [14.8, 29.0]}, "line": {"5 nm": [27.1, 58.8], "10 nm": [20.0, 41.0], "20 nm": [16.5, 32.4]}}, "by_top_face_in_r²SCAN_uohm_cm": {"(001), with the current along [100]": {"film": {"5 nm": 25.8, "10 nm": 22.0, "20 nm": 19.9}, "line": {"5 nm": 38.4, "10 nm": 27.9, "20 nm": 22.7}}, "(001), with the current at right angles to [100]": {"film": {"5 nm": 18.8, "10 nm": 16.2, "20 nm": 14.8}, "line": {"5 nm": 27.1, "10 nm": 20.0, "20 nm": 16.5}}, "(100), with the current along [010]": {"film": {"5 nm": 21.4, "10 nm": 17.3, "20 nm": 15.2}, "line": {"5 nm": 27.1, "10 nm": 20.0, "20 nm": 16.5}}, "(100), with the current at right angles to [010]": {"film": {"5 nm": 40.1, "10 nm": 32.3, "20 nm": 28.3}, "line": {"5 nm": 58.8, "10 nm": 41.0, "20 nm": 32.4}}, "(010), with the current along [100]": {"film": {"5 nm": 30.3, "10 nm": 24.1, "20 nm": 20.9}, "line": {"5 nm": 38.4, "10 nm": 27.9, "20 nm": 22.7}}, "(010), with the current at right angles to [100]": {"film": {"5 nm": 42.9, "10 nm": 33.7, "20 nm": 29.0}, "line": {"5 nm": 58.8, "10 nm": 41.0, "20 nm": 32.4}}, "(110), with the current along [1-11]": {"film": {"5 nm": 34.0, "10 nm": 27.4, "20 nm": 24.1}, "line": {"5 nm": 46.7, "10 nm": 33.6, "20 nm": 27.0}}, "(110), with the current at right angles to [1-11]": {"film": {"5 nm": 29.8, "10 nm": 24.2, "20 nm": 21.3}, "line": {"5 nm": 40.8, "10 nm": 29.4, "20 nm": 23.8}}, "(101), with the current along [11-1]": {"film": {"5 nm": 33.6, "10 nm": 27.2, "20 nm": 24.0}, "line": {"5 nm": 46.6, "10 nm": 33.5, "20 nm": 27.0}}, "(101), with the current at right angles to [11-1]": {"film": {"5 nm": 25.5, "10 nm": 20.6, "20 nm": 18.2}, "line": {"5 nm": 35.3, "10 nm": 25.2, "20 nm": 20.4}}, "(011), with the current along [100]": {"film": {"5 nm": 29.2, "10 nm": 23.5, "20 nm": 20.7}, "line": {"5 nm": 38.6, "10 nm": 28.1, "20 nm": 22.8}}, "(011), with the current at right angles to [100]": {"film": {"5 nm": 34.3, "10 nm": 28.0, "20 nm": 24.7}, "line": {"5 nm": 47.6, "10 nm": 34.3, "20 nm": 27.6}}, "(111), with the current along [1-10]": {"film": {"5 nm": 23.1, "10 nm": 19.0, "20 nm": 16.9}, "line": {"5 nm": 29.7, "10 nm": 22.2, "20 nm": 18.4}}, "(111), with the current at right angles to [1-10]": {"film": {"5 nm": 38.3, "10 nm": 31.0, "20 nm": 27.3}, "line": {"5 nm": 55.0, "10 nm": 38.8, "20 nm": 30.9}}}, "mean_resistivity_of_a_10_nm_line": {"range_across_methods_as_percent_of_their_mean": 12.0, "over_copper's_in_the_same_functional": {"r²SCAN": 3.63, "PBEsol": 3.56, "RPBE": 3.6, "r²SCAN with spin–orbit coupling": 3.99}}, "mean_resistivity_of_a_5_nm_line": {"range_across_methods_as_percent_of_their_mean": 10.0, "over_copper's_in_the_same_functional": {"r²SCAN": 2.82, "PBEsol": 2.79, "RPBE": 2.8, "r²SCAN with spin–orbit coupling": 3.05}}, "run_times": ["r²SCAN relaxation of the crystal, with a search for lower electronic states, in the DFT code (5 atoms): 752 s on 32 vCPUs (AMD EPYC 9755).", "PBEsol relaxation of the crystal, with a search for lower electronic states, in the DFT code (5 atoms): 427 s on 32 vCPUs (Intel Xeon).", "RPBE relaxation of the crystal, with a search for lower electronic states, in the DFT code (5 atoms): 521 s on 32 vCPUs (Intel Xeon).", "r²SCAN phonons and phonon-limited resistivity, in the DFT code (5 atoms): 339 s on one H100.", "PBEsol phonons and phonon-limited resistivity, in the DFT code (5 atoms): 147 s on one H100.", "RPBE phonons and phonon-limited resistivity, in the DFT code (5 atoms): 147 s on one H100.", "r²SCAN with spin–orbit coupling phonons and phonon-limited resistivity, in the DFT code (5 atoms): 2,229 s on one H100."]}